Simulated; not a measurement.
{"fragment": "Si", "formula": "Si", "covered_by": "O*, 16 in the cell, or 12.9 a nm²", "face": "tetragonal WSi₂(112)", "about": "Part of a network of reactions for the thermal atomic layer deposition of WSi2 on itself. The slab was cut from the crystal at rev-vdW-DF2's lattice (a = 3.226, c = 7.858 Å), and is 8.4 Å thick, with its lowest 57% of atoms held and Si outermost. In rev-vdW-DF2 it had the lowest surface energy of 19 endings of 9 low-index faces that aren't polar, each in its smallest cell, at chemical potentials midway between those of the film's equilibria with its two neighbouring solids. In rev-vdW-DF2's tests of this slab with Cl, CO and an adatom, a finer k-mesh than the energies' moved an energy of adsorption by up to 0.005 eV (0.3%), a wider cell (where the site was the same) by 0.04 eV (2.4%), and more held layers by 0.09 eV (5.5%), where the percentages are of those energies' mean size. Its outer atoms shift off their symmetric places, in patterns that lie within 0.02 eV a cell of one another. The film is taken to be this form of the crystal, though it may grow in another, or be amorphous.", "method": "Plane-wave PAW DFT in our DFT code. rev-vdW-DF2 made the structures and vibrations, from starts that learned potentials proposed, and r²SCAN+rVV10, optB88-vdW and RPBE are single points on those structures. optB88-vdW is close kin to rev-vdW-DF2, so their agreement shows little. RPBE has no dispersion, so it binds large fragments too weakly, to the slab and to each other. A star marks what is adsorbed. Energies are electronic, with no zero-point energy unless they say so. PET-MAD ran with D3 dispersion. The slab is W24Si60, with its lowest 48 atoms held, in a cell of 1.24 nm² by 22.5 Å, with a dipole correction. Its k-mesh is 2×2 shifted for structures and 3×3 for energies, which are extrapolated from a Gaussian smearing of 0.2 eV. Each energy had a search for lower electronic states. rev-vdW-DF2's also tested for a magnet, and the other methods have spin only where it found one. In a bond or a structure the slab's atoms are marked (s) and the layer's (l), and z is from the slab's highest atom under the layer alone. Atoms count as bonded within 1.22 times the sum of their covalent radii plus 0.1 Å, and hollows of different stacking aren't told apart. Wavenumbers are with the slab held still, so by the reduced mass the stretch of a bond to one of its atoms is too low, by up to about half where that atom is much the lighter. The layer is held still too, so the stretch of a heavy atom's bond to one of its light atoms can be several times too low. The layer's copies are spectators, and whatever the equation names is added to them. Every structure has that same count, which stay whole on the slab but are arranged anew, and its energy is taken against the layer alone, as its own search arranged it, which needn't be the lowest way. What is added can squeeze the spectators into the rest of a small cell, which can cost more than on a wide face at this coverage. Only a metal atom that is added, bare or in a complex, may bond to spectators, and not if one of its ligands is their like. Any other bond to one counts as another species, and so as another step. Whether such a layer would form, or last at a process's temperature, isn't tested here.", "the_layer_alone_in_rev-vdW-DF2": {"copies_by_their_bonds": {"O to 2 Si": 12, "O to 2 Si and 1 W": 3, "O to 1 Si and 1 W": 1}, "copies_under_a_slab_atom": 3, "it_rebuilds_the_face": "It moves atoms of the slab by up to about 1.7 Å."}, "known_errors": ["Against 9 binding energies of H, O and small molecules on Ru, Rh and Ir, derived from measurements, the mean absolute error was 0.33 eV (29% of the mean size) in rev-vdW-DF2, 0.49 (43%) in r²SCAN+rVV10, 0.33 (29%) in optB88-vdW and 0.29 (25%) in RPBE. In rev-vdW-DF2, all of them were too strong. RPBE's error is mostly that of NH₃ and two alkanes, which it binds too weakly or not at all. In rev-vdW-DF2, 7 differences between them of over 0.2 eV (0.61 on average) were 25% off, and 100% had the right sign. So rev-vdW-DF2 missed our pass mark (0.2 eV and 25%, with differences under 50% off and 85% right in sign). Trends between faces are barely tested. No measured case had a halogen, a precursor or a large ligand, or was on Mo or a compound.", "No measured case had B, Si, P, a bare cluster or a C–C scission, and the error in an energy of formation grows with each atom.", "That check is of clean faces. Among spectators only two values were checked, water's binding among O on Ru and CO's barrier to burning among O on Rh (with 0.44 of a layer, against the measured 0.5), and the mean absolute error was 0.18 eV (20% of the mean size) in rev-vdW-DF2, 0.33 (37%) in r²SCAN+rVV10, 0.18 (21%) in optB88-vdW and 0.27 (30%) in RPBE. These are too few for a pass.", "A lower arrangement may exist. A fragment that is no step's reactant has seldom had such a start.", "Of 161 random states and tops on covered faces, a search twice as long from another seed found one lower by over 0.1 eV for 29 (18%), by 1.12 eV at most, and only a higher one for 25. It found one for 1 of the 2 that had none.", "In 14 random cases with no spin in the narrower cells, VASP's r²SCAN+rVV10 gave the saddles' heights over their two ends within 0.008 eV of this program's on average (1.0% of their mean size), and 0.04 eV at worst."], "search": "The learned potential PET-MAD relaxed 124 starts, and then 96 changes to the lowest. Some were set aside, as it bonded to a spectator (67 starts); one of the slab's atoms left its site (9 starts). Another learned potential relaxed the lowest again. DFT relaxed 3 of the proposed structures.", "reaction": "SiH4(g) → Si* + 2 H2(g)", "its_energy_eV": {"covered": {"rev-vdW-DF2": 0.79, "r²SCAN+rVV10": 0.66, "optB88-vdW": 1.04, "RPBE": 1.23, "range": "0.57 eV, 61% of their mean size (0.38 eV without RPBE)", "signs": "agree"}, "clean": {"rev-vdW-DF2": -0.16, "r²SCAN+rVV10": -0.06, "optB88-vdW": 0.01, "RPBE": 0.05}}, "rise_from_the_clean_face_eV": {"rev-vdW-DF2": 0.95, "r²SCAN+rVV10": 0.72, "optB88-vdW": 1.03, "RPBE": 1.18, "range": "0.46 eV, 47% of their mean size (0.31 eV without RPBE)", "signs": "agree"}, "in_rev-vdW-DF2": {"bonded": "Si to 4 Si and 1 W", "bonded_on_the_clean_face": "Si to 4 Si and 1 W", "bonds_to_the_slab_Å": {"Si1–Si(s)": [2.3, 2.36, 2.46, 2.75], "Si1–W(s)": [2.92]}, "bader_charge_e": 0.16, "work_function_eV": {"the_layer_alone": 5.9, "with_it": 5.92}, "wavenumbers_cm-1": "194 313 344", "to_the_nearest_spectators_Å": ["Si1–O(l) 3.03", "Si1–O(l) 3.08", "Si1–O(l) 3.21"], "structure_Å": "Si1 0.00 0.00 0.17; Si(s) -0.49 0.73 -2.44; W(s) 1.94 -0.06 -2.01; Si(s) 1.50 1.76 -0.33; Si(s) -1.78 -1.09 -1.13; Si(s) 1.32 -1.84 -0.25; O(l) -2.08 2.20 -0.08; O(l) -3.03 -0.38 -0.21; O(l) 0.54 3.12 -0.38"}, "notes_on_the_results": {"doubts": ["Si*, with the layer, moves an atom of the slab by about 1.68 Å, so it doesn't simply lie on the face as that was cut."]}, "run_times": ["a search for a fragment's layers with the learned potential PET-MAD (113 atoms): 4,256 s on 16 vCPUs (AMD EPYC).", "anneals by molecular dynamics, and relaxations with a learned potential, and not DFT (100 atoms): 118 s on one shared H100.", "relaxations with a learned potential, and not DFT, 2 runs (100 to 101 atoms): 1 to 2 s each on one shared H100.", "rev-vdW-DF2 relaxation of a slab in our DFT code, 6 runs (100 to 101 atoms): 76 to 217 s each on 16 vCPUs (AMD EPYC, Intel Xeon).", "rev-vdW-DF2 single point on a slab in our DFT code, with a search for lower electronic states, 4 runs (100 to 101 atoms): 41 to 299 s each on 16 vCPUs (AMD EPYC, Intel Xeon).", "a search for a fragment's poses with the learned potential PET-MAD (85 atoms): 89 s on 16 vCPUs (AMD EPYC).", "a search for a fragment's poses among spectators with the learned potential PET-MAD (101 atoms): 1,258 s on 16 vCPUs (AMD EPYC).", "r²SCAN+rVV10 single point on a slab in our DFT code, with a search for lower electronic states, 2 runs (100 to 101 atoms): 215 to 231 s each on 16 vCPUs (Intel Xeon).", "optB88-vdW single point on a slab in our DFT code, with a search for lower electronic states, 2 runs (100 to 101 atoms): 37 to 82 s each on 16 vCPUs (AMD EPYC, Intel Xeon).", "RPBE single point on a slab in our DFT code, with a search for lower electronic states, 2 runs (100 to 101 atoms): 38 to 79 s each on 16 vCPUs (AMD EPYC, Intel Xeon).", "rev-vdW-DF2 force constants of an adsorbate by finite differences in our DFT code (101 atoms): 141 s on 16 vCPUs (Intel Xeon)."]}